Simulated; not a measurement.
{"formula": "Ca3(AsO4)2", "space_group": "C2/m", "property": "electric field gradients and quadrupole couplings", "method": {"name": "r²SCAN", "program": "dft", "known_error": "In our tests on 74 crystals, 83 quadrupole couplings of various elements lay typically 10% from the measured ones, and within 25% four times in five, though small ones can be far off."}, "notes": ["The gradients are for atoms at rest. Vzz is the tensor's principal value of largest size. A coupling is the size of eQVzz/h, for the isotope's tabulated quadrupole moment Q (Stone, IAEA, INDC(NDS)-0833, 2021). A site's number counts its element's sites in the structure's order.", "The remaining notes are on the crystal's structure and ground state.", "The gap in r²SCAN is typically 20 to 30% too narrow, by our tests."], "values": {"sites": {"Ca1": {"Vzz_1e21_V_per_m2": 4.22, "asymmetry": 0.13, "isotope": "43Ca", "quadrupole_coupling_size_MHz": 4.16, "highest_NQR_line_MHz": 0.89}, "Ca2": {"Vzz_1e21_V_per_m2": -2.34, "asymmetry": 0.1, "isotope": "43Ca", "quadrupole_coupling_size_MHz": 2.3, "highest_NQR_line_MHz": 0.493}, "As": {"Vzz_1e21_V_per_m2": 4.72, "asymmetry": 0.12, "Vzz_axis": "towards a neighbouring O", "isotope": "75As", "quadrupole_coupling_size_MHz": 35.5, "highest_NQR_line_MHz": 17.8}, "O1": {"Vzz_1e21_V_per_m2": 11.4, "asymmetry": 0.01, "isotope": "17O", "quadrupole_coupling_size_MHz": 7.08, "highest_NQR_line_MHz": 2.12}, "O2": {"Vzz_1e21_V_per_m2": 13.7, "asymmetry": 0.06, "isotope": "17O", "quadrupole_coupling_size_MHz": 8.51, "highest_NQR_line_MHz": 2.55}, "O3": {"Vzz_1e21_V_per_m2": 13.9, "asymmetry": 0.14, "isotope": "17O", "quadrupole_coupling_size_MHz": 8.63, "highest_NQR_line_MHz": 2.58}}}, "structure": {"cell": {"a": 9.881, "b": 6.742, "c": 5.748, "beta": 113.12}, "sites": [["Ca", "2a", 0, 0, 0], ["Ca", "4h", 0, 0.2731, 0.5], ["As", "4i", 0.3154, 0, 0.8696], ["O", "4i", 0.1254, 0, 0.7336], ["O", "4i", 0.3602, 0, 0.1852], ["O", "8j", 0.1302, 0.292, 0.2328]], "relaxed_in": "r²SCAN", "starting_structure": "a calculated one from the Alexandria database"}, "ground_state": {"method": "r²SCAN", "program": "dft", "energy_above_hull_meV_per_atom": 54, "magnetic_order": "none"}, "notes_on_the_results": {"notes": ["By Löwdin's projections, As's p orbital along the axis of Vzz holds 0.68 electrons, and the two across it 0.67 each on average. These counts move charge from anions to cations, so they compare only between sites with like neighbours, and to about 0.03 electron. In our tests an imbalance of under 0.2 electron followed the gradient poorly.", "The remaining notes are on the crystal's structure and ground state.", "The crystal lies 54 meV per atom above another structure of this formula, one from the Materials Project in space group R3."]}, "run_times": {"this_property": ["r²SCAN single point with electric field gradients (13 atoms, 252 k-points): 17 s on 4 vCPUs (AMD EPYC).", "r²SCAN single point (13 atoms, 252 k-points): 25 s on 4 vCPUs (AMD EPYC).", "Together these used 2.8 vCPU-minutes."]}}